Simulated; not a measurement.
{"formula": "ZrCo2Cu", "space_group": "P4/mmm", "property": "orbital make-up of the electronic states", "method": {"name": "r²SCAN, with Löwdin's projections of the states", "program": "our DFT code", "known_error": "In our tests on 61 crystals, our DFT code and VASP agreed within 0.05 eV on a centre and 1 point on a share nine times in ten, but another choice of orbitals often changes a share by 10 to 60% of itself, and typically moves a centre by 0.1 eV, or by 0.3 for an early metal's d and 0.7 for a metal's p."}, "notes": ["Our DFT code projects the states on free atoms' orbitals, made orthogonal by Löwdin's method, and our own script averages over energy, so counts and shares are approximate.", "A shell's centre is the mean energy of the middle 80% of its filled states, over all its element's atoms, and its marks are the means around their 10% and 90% points. Its count includes its share of the bonds, so a formally empty shell has one too.", "Energies are from the Fermi level, and states are counted down to −12 eV, or −17 for Zr 4d. A shell may have gaps between its marks, so its centre is a mean and needn't be a level. Weight in a distant band can pull a mark far out, and the centre too.", "Densities of states are of both spins, and are converged to about 5%, except beside narrow peaks and in dips. Those at the Fermi level are averaged over about 0.1 eV, so beside a steep edge they take in its tail.", "The rest of the states lies in shells that aren't named, such as most elements' outer s, or in no orbital, as between the atoms. Most metals' empty p shells aren't projected on, so their neighbours' counts and shares take in part of that weight.", "The remaining notes are on the crystal's structure and ground state.", "r²SCAN puts the magnetic metals Cr, Fe and Co too low in energy beside many of their compounds, so one that has been made can seem unstable, most of all where that element is among its competing phases.", "r²SCAN can give a metal moments that are too large, or that the real one lacks, and can choose the wrong order."], "values": {"filled_shells": {"Zr 4d": {"electrons_per_atom": 3.3, "centre_eV": -3.07, "lower_mark_eV": -5.0, "upper_mark_eV": -1.1}, "Co 3d": {"electrons_per_atom": 7.9, "centre_eV": -1.92, "lower_mark_eV": -3.7, "upper_mark_eV": -0.8}, "Cu 3d": {"electrons_per_atom": 9.6, "centre_eV": -3.72, "lower_mark_eV": -4.6, "upper_mark_eV": -2.2}}, "states_at_the_fermi_level_per_eV_per_atom": 0.42, "mean_states_per_eV_per_atom_in_ranges_from_the_fermi_level": {"−1.5 to 0 eV": 1.14, "−0.3 to 0 eV": 0.39, "0 to 0.3 eV": 0.52, "0 to 1.5 eV": 0.78}, "shares_at_the_fermi_level_percent": {"Co 3d": 79, "Zr 4d": 7, "Cu 3d": 5, "the rest": 10}, "states_at_the_fermi_level_per_eV_per_atom_of_its_element": {"Zr 4d": 0.11, "Co 3d": 0.66, "Cu 3d": 0.078}}, "structure": {"cell": {"a": 3.847, "c": 3.528}, "sites": [["Zr", "1a", 0, 0, 0], ["Co", "2e", 0, 0.5, 0.5], ["Cu", "1c", 0.5, 0.5, 0]], "relaxed_in": "r²SCAN", "starting_structure": "a calculated one from the Alexandria database"}, "ground_state": {"method": "r²SCAN", "program": "our DFT code", "energy_above_hull_meV_per_atom": 194, "magnetic_order": "ferromagnetic"}, "notes_on_the_results": {"notes": ["Within 1.5 eV of the Fermi level the density of states, per eV and atom and averaged over about 0.1 eV, is highest (2.25) at the lower end of that range. Within 1.5 eV of the Fermi level it is lowest (0.38) at −0.15 eV."]}, "run_times": {"this_property": ["Our DFT code, r²SCAN single point with density of states (4 atoms, 810 k-points, 5,491-point k-mesh for the density of states, spin-polarised): 48 s on 4 vCPUs (AMD EPYC)."]}}